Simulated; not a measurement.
{"molecule": "SnH(OMe)3", "what": "The cross section and rate for the ionisation of hydridotrimethoxotin by electrons, with its polarisability, in the gas", "formula": "C3H10O3Sn", "ligands": {"OMe": "methoxo"}, "about": "Each species is calculated as one molecule in vacuum, in its lowest form found. Molecules are chosen to fill series, and some have never been made.", "series": ["The ions of MH(OMe)3, in the gas", "The ions of Sn(OMe)3X, in the gas", "The ions of SnHX3, in the gas", "The ions of SnH₄₋ₙ(OMe)ₙ, in the gas", "The ions of SnH(OMe)ₙ, in the gas"], "method": {"structure": "The lowest form found of the neutral, a singlet, from starts that the learned potential OrbMol-v2 proposed. It was relaxed in ωB97X-D3(BJ), in PySCF.", "cross_section": "The binary-encounter-Bethe (BEB) model of Kim and Rudd (Phys. Rev. A 50, 3954), a formula with no fitted constant, on the binding and kinetic energies of Hartree–Fock orbitals from PySCF 2.15.1. Those are in def2-TZVP. The level with the largest share (93%) of the orbital that ωB97X-D3(BJ)'s ion lacks is moved to ωB97M-V's vertical ionisation energy, as is any that lies above that, and the others keep Hartree–Fock's energies, which are often too deep. The rates depend strongly on those levels, so they're rougher than the peak. It's the total over all the ions that a collision gives, but leaves out excitation followed by autoionisation. Orbitals of like energies are listed together. Atoms beyond Ne have that basis uncontracted, and SBKJC core potentials, after Huo and Kim (Chem. Phys. Lett. 319, 576). Ionisation from those cores is left out.", "on_G₀W₀'s_levels": "The same sum, on ωB97X-D3(BJ)'s orbitals in that basis, with their binding energies from PySCF's G₀W₀ (density-fitted, by analytic continuation), and with no level moved. Each estimates a band of the photoelectron spectrum, without spin–orbit coupling, though beyond about 20 eV a real band often breaks up into satellites. Levels that DFT puts deeper than 40 eV only keep DFT's energies, and are marked so. A level's make-up is Löwdin's, in the free atoms' orbitals.", "dipole_and_polarisability": "ωB97M-V without its VV10 term, in PySCF, with all electrons in x2c-TZVPPall and diffuse functions. The polarisability is the electronic part alone, from the dipole in small static fields."}, "checks_against_measurements": ["On 13 measured peak cross sections of main-group molecules (etchants, CO2 and halides of Si, Ga, Ge and Sn), BEB on Hartree–Fock's levels is off by a mean of 1.54 Å² (20.6%), and it misses the limits that were set beforehand (20% in values, 50% in their differences, and 85% of those with the right sign). Its mean signed error is -9.8%, and its largest is 3.71 Å². Its differences between related molecules are 38% off, and 10 of the 11 that are clearly not zero have the right sign. On those 13, BEB on G₀W₀'s levels is off by 22.7%, and misses the limits too. On 7 more (alcohols, oxides of nitrogen and C2H2), which are too few to judge, the two are off by 12.5% and 20.6%, or 16.1% and 19.5% with a rough value for SiMe4.", "The rates, and the cross sections away from the peak, aren't checked.", "On 240 measured photoelectron bands up to 20 eV, of 50 small closed-shell molecules with no metal (matched in order), G₀W₀ is off by a mean of 0.24 eV (1.6%) and at most 1.0 eV, which passes the limit of 3% that was set beforehand. On 58 measured first bands of closed shells, many with heavy atoms, G₀W₀ is off by a mean of 0.15 eV (1.3%) and at most 0.5 eV, which passes the limit of 3% that was set beforehand. Radicals' aren't checked.", "On 16 measured polarisabilities (of hydrides, halides, three metallocenes and OsO4), ωB97M-V is off by a mean of 0.31 Å³ (3.6%), which passes the limit of 6% that was set beforehand, as do its trends. It had no case like this one, so this counts as unchecked."], "vertical_ionisation_energy_eV": {"ωB97M-V": 10.02, "PBE0-D3(BJ)": 9.53, "r²SCAN-D4": 9.1, "B2GP-PLYP-D3(BJ)": 10.16, "CCSD(T)": 10.16}, "Hartree–Fock_orbitals_[binding_eV,kinetic_eV,electrons]": [[11.7, 53.7, 2, "moved to the ionisation energy"], [11.9, 52.9, 4], [12.3, 48.4, 4], [13.0, 39.2, 2], [14.4, 32.9, 2], [16.0, 46.4, 4], [16.4, 35.8, 6], [17.1, 34.7, 6], [19.2, 33.5, 2], [24.7, 41.1, 6], [35.8, 69.0, 6], [306.8, 436.1, 6], [559.0, 794.5, 6]], "BEB_cross_section_Å²": {"12 eV": 0.201, "15 eV": 1.36, "20 eV": 4.43, "30 eV": 9.75, "50 eV": 14.6, "70 eV": 16.0, "100 eV": 16.0, "200 eV": 13.2, "500 eV": 7.92, "1000 eV": 4.85}, "its_peak": {"eV": 83, "Å²": 16.2}, "BEB_rate_coefficient_for_Maxwellian_electrons_m³_per_s": {"kT = 2 eV": {"value": 2.1e-16, "with_the_methods'_highest_and_lowest_ionisation_energies": [2e-16, 2.7e-16]}, "kT = 3 eV": {"value": 2e-15, "with_the_methods'_highest_and_lowest_ionisation_energies": [2e-15, 2.4e-15]}, "kT = 5 eV": {"value": 1.6e-14, "with_the_methods'_highest_and_lowest_ionisation_energies": [1.6e-14, 1.7e-14]}, "kT = 10 eV": {"value": 9.5e-14, "with_the_methods'_highest_and_lowest_ionisation_energies": [9.5e-14, 9.9e-14]}}, "on_G₀W₀'s_levels": {"G₀W₀_levels_[binding_eV,kinetic_eV,electrons,make-up]": [[10.5, 56.7, 6, "76% O 2p"], [11.1, 51.8, 4, "66% O 2p"], [12.0, 43.1, 2, "46% O 2p, 25% H 1s"], [13.6, 35.4, 2, "35% H 1s, 28% O 2p"], [14.8, 44.1, 4, "41% O 2p, 36% C 2p"], [15.2, 34.3, 6, "46% C 2p, 25% H 1s"], [15.8, 33.6, 4, "40% C 2p, 30% O 2p"], [15.8, 36.2, 2, "38% C 2p, 35% O 2p"], [17.7, 32.7, 2, "34% O 2p, 23% Sn 5s"], [22.1, 42.7, 6, "37% C 2s, 32% H 1s"], [30.3, 68.9, 6, "65% O 2s"], [280.7, 435.6, 6, "99% C 1s", "DFT's"], [522.6, 793.9, 6, "100% O 1s", "DFT's"]], "BEB_cross_section_Å²": {"12 eV": 0.503, "15 eV": 2.03, "20 eV": 5.93, "30 eV": 11.8, "50 eV": 17.0, "70 eV": 18.3, "100 eV": 18.1, "200 eV": 14.7, "500 eV": 8.79, "1000 eV": 5.36}, "its_peak": {"eV": 80, "Å²": 18.4}, "BEB_rate_coefficient_for_Maxwellian_electrons_m³_per_s": {"kT = 2 eV": 3.2e-16, "kT = 3 eV": 3e-15, "kT = 5 eV": 2.1e-14, "kT = 10 eV": 1.2e-13}, "agreement": "Its first level, at 10.40 eV, is 4% above ωB97M-V's vertical ionisation energy. Its peak is 14% above that on Hartree–Fock's levels, and its rate at kT = 3 eV is 45% above theirs."}, "in_ωB97M-V": {"dipole_moment_D": 1.02, "mean_polarisability_Å³": 12.9}, "atoms_in_ωB97X-D3(BJ)_Å": "Sn 0.000 0.000 0.000; H -0.984 1.168 -0.716; C -0.370 -2.801 0.753; O -1.022 -1.557 0.543; H 0.330 -3.049 -0.062; H 0.189 -2.810 1.706; H -1.141 -3.588 0.802; C 2.530 0.038 -1.456; O 1.410 -0.760 -1.117; H 3.274 -0.602 -1.959; H 3.010 0.488 -0.567; H 2.262 0.856 -2.151; C 1.716 -0.033 2.347; O 0.920 0.801 1.522; H 1.095 -0.687 2.987; H 2.402 -0.675 1.762; H 2.328 0.606 3.005", "run_times": ["ωB97X-D3(BJ) relaxations of a neutral species, with its vibrations, and its single points in four functionals and with spin–orbit coupling, and its ions at that structure, its Hartree–Fock orbitals and its dipole in small fields, in PySCF (17 atoms): 863 s on 8 vCPUs (AMD EPYC).", "ωB97X-D3(BJ) single points of a neutral and its cation, with the neutral's Hartree–Fock orbitals and G0W0 levels, in PySCF (17 atoms): 99 s on 8 vCPUs (Intel Xeon)."]}